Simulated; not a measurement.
{"step": "CH3OH* → CH3O* + H*", "covered_by": "dmbd*, 2 in the cell, or 1.2 a nm²", "abbreviations": {"dmbd": "2,3-dimethylbutadiene, C6H10"}, "face": "Ru(10-15)", "about": "Part of a network of reactions for the thermal atomic layer deposition of Ru on itself. The slab was cut from the crystal at rev-vdW-DF2's lattice (a = 2.711, c = 4.276 Å), and is 7.2 Å thick, with its lowest 50% of atoms held. It has narrow (0001) terraces, between steps of both close-packed sorts. In rev-vdW-DF2's tests of this slab with Cl, CO and an adatom, a finer k-mesh than the energies' moved an energy of adsorption by up to 0.01 eV (0.6%), a wider cell (where the site was the same) by 0.01 eV (0.6%), and more held layers by 0.13 eV (7.0%), where the percentages are of those energies' mean size.", "method": "Plane-wave PAW DFT in our DFT code. rev-vdW-DF2 made the structures and vibrations, from starts that learned potentials proposed, and r²SCAN+rVV10, optB88-vdW and RPBE are single points on those structures. optB88-vdW is close kin to rev-vdW-DF2, so their agreement shows little. RPBE has no dispersion, so it binds large fragments too weakly, to the slab and to each other. A star marks what is adsorbed. Energies are electronic, with no zero-point energy unless they say so. PET-MAD ran with D3 dispersion. The slab is Ru100, with its lowest 50 atoms held, in a cell of 1.69 nm² by 25 Å, with a dipole correction. Its k-mesh is 2×2 shifted for structures and 2×2 shifted for energies, which are extrapolated from a Gaussian smearing of 0.2 eV. Each energy had a search for lower electronic states. rev-vdW-DF2's also tested for a magnet, and the other methods have spin only where it found one. In a bond or a structure the slab's atoms are marked (s) and the layer's (l), and z is from the slab's highest atom under the layer alone. Atoms count as bonded within 1.22 times the sum of their covalent radii plus 0.1 Å, and hollows of different stacking aren't told apart. Wavenumbers are with the slab held still, so by the reduced mass the stretch of a bond to one of its atoms is too low, by up to about half where that atom is much the lighter. The layer is held still too, so the stretch of a heavy atom's bond to one of its light atoms can be several times too low. The layer's copies are spectators, and whatever the equation names is added to them. Every structure has that same count, which stay whole on the slab but are arranged anew, and its energy is taken against the layer alone, as its own search arranged it, which needn't be the lowest way. What is added can squeeze the spectators into the rest of a small cell, which can cost more than on a wide face at this coverage. Only a metal atom that is added, bare or in a complex, may bond to spectators, and not if one of its ligands is their like. Any other bond to one counts as another species, and so as another step. Whether such a layer would form, or last at a process's temperature, isn't tested here. Each reactant and product is at its lowest found, in a cell of its own with the whole layer.", "the_layer_alone_in_rev-vdW-DF2": {"copies_by_their_bonds": {"C to 1 Ru (×3); C to 2 Ru": 1, "C to 1 Ru (×2); C to 2 Ru (×2)": 1}}, "search": "The learned potential PET-MAD began 18 scans and 40 guesses with the bonds half made, tried tops in 112 further arrangements of the spectators, and refined the lowest. DFT tried 3 of its lowest paths, and a lower one may exist. Moves between sites, of the spectators too, are taken to be faster than the step.", "known_errors": ["Against 15 barriers of small molecules on Ru, Rh, Ir and NiAl, derived from measurements (three are those of functionals that match molecular beams, one of them RPBE), the mean absolute error was 0.41 eV (46% of the mean size) in rev-vdW-DF2, 0.50 (55%) in r²SCAN+rVV10, 0.35 (39%) in optB88-vdW and 0.16 (18%) in RPBE. On average rev-vdW-DF2 put the 7 from the gas 0.56 eV (77%) too low, the 5 splittings on the surface 0.29 eV (31%) too low and the 3 recombinations 0.28 eV (22%) too high. In rev-vdW-DF2, 29 differences between them of over 0.2 eV (0.87 on average) were 58% off, and 86% had the right sign. So rev-vdW-DF2 missed our pass mark (0.2 eV and 25%, with differences under 50% off and 85% right in sign). RPBE met it. Trends between faces are barely tested. No measured case had a halogen, a precursor or a large ligand, or was on Mo or a silicide.", "That check is of clean faces. Among spectators only two values were checked, water's binding among O on Ru and CO's barrier to burning among O on Rh (with 0.44 of a layer, against the measured 0.5), and the mean absolute error was 0.18 eV (20% of the mean size) in rev-vdW-DF2, 0.33 (37%) in r²SCAN+rVV10, 0.18 (21%) in optB88-vdW and 0.27 (30%) in RPBE. These are too few for a pass.", "A lower arrangement may exist. A fragment that is no step's reactant has seldom had such a start.", "Of 161 random states and tops on covered faces, a search twice as long from another seed found one lower by over 0.1 eV for 29 (18%), by 1.12 eV at most, and only a higher one for 25. It found one for 1 of the 2 that had none.", "In 14 random cases with no spin in the narrower cells, VASP's r²SCAN+rVV10 gave the saddles' heights over their two ends within 0.008 eV of this program's on average (1.0% of their mean size), and 0.04 eV at worst."], "outcome": "The top is a saddle that was converged on DFT's forces, with a negative curvature along its mode. DFT relaxations from its two sides gave the structures before and after it. Those could stop at 0.05 eV/Å, so either may be a shelf and no true minimum.", "top_above_the_reactants_eV": {"covered": {"rev-vdW-DF2": 0.42, "r²SCAN+rVV10": 0.49, "optB88-vdW": 0.47, "RPBE": 0.62, "range": "0.20 eV, 40% of their mean size (0.07 eV without RPBE)"}, "clean": {"rev-vdW-DF2": 0.4, "r²SCAN+rVV10": 0.45, "optB88-vdW": 0.46, "RPBE": 0.58}}, "top_above_the_free_molecule_eV": {"covered": {"rev-vdW-DF2": -0.53, "r²SCAN+rVV10": -0.62, "optB88-vdW": -0.52, "RPBE": 0.32, "range": "0.94 eV, 189% of their mean size (0.10 eV without RPBE)", "signs": "differ, but only by RPBE's"}, "clean": {"rev-vdW-DF2": -0.62, "r²SCAN+rVV10": -0.74, "optB88-vdW": -0.58, "RPBE": 0.17}}, "top_above_the_products_eV": {"covered": {"rev-vdW-DF2": 1.38, "r²SCAN+rVV10": 1.52, "optB88-vdW": 1.44, "RPBE": 1.51, "range": "0.14 eV, 10% of their mean size (0.14 eV without RPBE)"}, "clean": {"rev-vdW-DF2": 1.23, "r²SCAN+rVV10": 1.34, "optB88-vdW": 1.29, "RPBE": 1.33}}, "reaction_energy_eV": {"covered": {"rev-vdW-DF2": -0.96, "r²SCAN+rVV10": -1.03, "optB88-vdW": -0.97, "RPBE": -0.89, "range": "0.14 eV, 15% of their mean size (0.07 eV without RPBE)", "signs": "agree"}, "clean": {"rev-vdW-DF2": -0.82, "r²SCAN+rVV10": -0.89, "optB88-vdW": -0.83, "RPBE": -0.75}}, "rise_of_the_top_from_the_clean_face_eV": {"rev-vdW-DF2": 0.09, "r²SCAN+rVV10": 0.12, "optB88-vdW": 0.06, "RPBE": 0.15, "range": "0.09 eV, 86% of their mean size (0.06 eV without RPBE)", "signs": "agree"}, "rates": {"about": "By transition-state theory, at kT/h over the highest in free energy of the top and the two sides, with no tunnelling, diffusion or count of equivalent paths. Where two fragments meet, a constant is per site, and is to be multiplied by both coverages. The adsorbate's atoms vibrate harmonically on a rigid slab, with imaginary modes and those under 50 cm⁻¹ raised to that, which understates the entropy of what is loosely bound. They leave out the layer's own vibrations and the entropy of its arrangements.", "°C": [200, 300, 400], "forward": {"rev-vdW-DF2_zero_point_change_to_the_top_eV": -0.21, "rev-vdW-DF2_prefactor_over_the_top_at_300_°C_per_s": "2.6e+12", "log10_rate_constant_per_s": {"rev-vdW-DF2": [10.1, 10.5, 10.9], "r²SCAN+rVV10": [9.4, 10.0, 10.4], "optB88-vdW": [9.6, 10.1, 10.5], "RPBE": [8.0, 8.8, 9.4], "range": [2.1, 1.7, 1.5], "range_without_RPBE": [0.7, 0.5, 0.5]}}, "backward": {"rev-vdW-DF2_zero_point_change_to_the_top_eV": -0.07, "rev-vdW-DF2_prefactor_over_the_top_at_300_°C_per_s": "8.0e+12", "log10_rate_constant_per_s": {"rev-vdW-DF2": [-1.1, 1.4, 3.1], "r²SCAN+rVV10": [-2.5, 0.2, 2.1], "optB88-vdW": [-1.7, 0.9, 2.7], "RPBE": [-2.5, 0.3, 2.2], "range": [1.4, 1.2, 1.0], "range_without_RPBE": [1.4, 1.2, 1.0]}}, "from_the_gas": {"about": "Of an ideal gas that is trapped at every collision, and then either leaves or takes this step, on 15 sites a nm². It assumes a free way to where the path begins, which may be a ready hole in the layer, so the real chance may be orders of magnitude lower.", "collisions_per_site_and_s_at_10_Pa": [14000.0, 13000.0, 12000.0], "log10_chance_per_collision_if_the_way_in_is_free": {"rev-vdW-DF2": [0.0, 0.0, 0.0], "r²SCAN+rVV10": [0.0, 0.0, 0.0], "optB88-vdW": [0.0, 0.0, 0.0], "RPBE": [-5.5, -5.0, -4.7], "range": [5.5, 5.0, 4.7], "range_without_RPBE": [0.0, 0.0, 0.0]}}}, "in_rev-vdW-DF2": {"apart": {"CH3OH*": "O to 1 Ru", "CH3O*": "O to 2 Ru", "H*": "H to 2 Ru"}, "along_the_path": {"before": {"eV_against_the_top_on_the_structures_mesh": -0.32, "parting_O5–H6_Å": 1.0, "bonded": "O to 2 Ru"}, "top": {"eV_against_the_top_on_the_structures_mesh": 0.0, "parting_O5–H6_Å": 1.32, "bonded": "O to 2 Ru"}, "after": {"eV_against_the_top_on_the_structures_mesh": -1.11, "parting_O5–H6_Å": 3.04, "bonded": "O to 2 Ru; H to 3 Ru"}}, "at_the_top": {"bonds_to_the_slab_Å": {"O5–Ru(s)": [2.2, 2.21]}, "own_bonds_Å": {"C1–H2": 1.1, "C1–H3": 1.1, "C1–H4": 1.1, "C1–O5": 1.44}, "bader_charge_e": -0.3, "bader_charges_e": {"C1": 0.45, "H2": 0.02, "H3": 0.02, "H4": 0.03, "O5": -1.03, "H6": 0.2}, "work_function_eV": {"the_layer_alone": 4.11, "with_it": 3.91}, "wavenumbers_cm-1": "1308i 68 122 182 215 261 294 435 886 956 1121 1133 1394 1431 1435 2924 3002 3012", "to_the_nearest_spectators_Å": ["C1–H(l) 2.84", "H3–H(l) 3.04"], "structure_Å": "C1 0.00 0.00 2.42; H2 0.72 0.64 2.94; H3 0.10 -1.04 2.77; H4 -1.02 0.36 2.61; O5 0.26 0.06 1.00; H6 -0.64 -0.40 0.15; Ru(s) 0.77 1.85 -0.17; Ru(s) 2.05 -0.53 -0.17; H(l) -2.14 -1.85 2.26; H(l) 2.82 -2.38 2.45"}}, "notes": ["Some of the clean face's values are from a cell of another width."], "doubts": ["The barrier to getting through the layer from the gas has no estimate here, and may be what limits this step."], "run_times": ["a search for a fragment's layers with the learned potential PET-MAD (180 atoms): 2,942 s on 16 vCPUs (AMD EPYC).", "anneals by molecular dynamics, and relaxations with a learned potential, and not DFT (132 atoms): 115 s on one shared H100.", "relaxations with a learned potential, and not DFT (132 atoms): 2 s on one shared H100.", "rev-vdW-DF2 relaxation of a slab in our DFT code, 4 runs (132 atoms): 190 to 670 s each on 16 vCPUs (AMD EPYC, Intel Xeon).", "rev-vdW-DF2 single point on a slab in our DFT code, with a search for lower electronic states, 3 runs (132 to 138 atoms): 56 to 1,186 s each on 16 vCPUs (AMD EPYC, Intel Xeon).", "a search for a fragment's poses with the learned potential PET-MAD (106 atoms): 294 s on 16 vCPUs (Intel Xeon).", "a search for a step's saddles with the learned potential PET-MAD, 2 runs (106 to 138 atoms): 1,421 to 1,622 s each on 16 vCPUs (Intel Xeon).", "a search for a fragment's poses among spectators with the learned potential PET-MAD (138 atoms): 381 s on 16 vCPUs (AMD EPYC).", "rev-vdW-DF2 search for a saddle and its ends in our DFT code, with the learned potential PET-MAD choosing the steps (138 atoms): 1,888 s on 16 vCPUs (AMD EPYC).", "r²SCAN+rVV10 single point on a slab in our DFT code, with a search for lower electronic states, 2 runs (132 to 138 atoms): 309 to 345 s each on 16 vCPUs (AMD EPYC).", "optB88-vdW single point on a slab in our DFT code, with a search for lower electronic states, 2 runs (132 to 138 atoms): 94 to 97 s each on 16 vCPUs (AMD EPYC).", "RPBE single point on a slab in our DFT code, with a search for lower electronic states, 2 runs (132 to 138 atoms): 42 to 78 s each on 16 vCPUs (AMD EPYC, Intel Xeon).", "rev-vdW-DF2 force constants of an adsorbate by finite differences in our DFT code (138 atoms): 1,882 s on 16 vCPUs (AMD EPYC)."]}